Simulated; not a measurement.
{"formula": "Cu3Au", "space_group": "Pm-3m", "property": "the elastic constants, and the bulk, shear and Young's moduli", "method": {"name": "small strains, starting from the crystal as relaxed in AM05", "program": "VASP 6.6.1", "run_in": "AM05", "as_run": ["VASP strained the relaxed crystal, in AM05."], "in_general": "The cell is strained slightly along each independent direction, its atoms are relaxed, and the elastic constants are read from the stresses, in the ground state's own method and magnetic order. The moduli are Hill's means for a dense polycrystal at 0 K. They say how a perfect crystal gives at first, and nothing of when it yields or breaks. Our DFT code, VASP or ABINIT gives the forces and stresses, and our own scripts fit the constants to them. Outside our DFT code they also relax the atoms, and they correct VASP's stress for its cutoff."}, "notes": ["VASP strained the relaxed crystal, in AM05."], "structure": {"cell": {"a": 3.711}, "sites": [["Cu", "3c", 0, 0.5, 0.5], ["Au", "1a", 0, 0, 0]], "relaxed_in": "AM05", "starting_structure": "a measured one from the Crystallography Open Database"}, "values": {"bulk_modulus_in_GPa": 169, "shear_modulus_in_GPa": 58, "Young's_modulus_in_GPa": 156}, "notes_on_the_results": {"notes": ["Elastic constants in GPa (atoms relaxed under strains of about 2%): C₁₁ = 214, C₁₂ = 147, C₄₄ = 83.9.", "A polycrystal, by Hill's mean: bulk modulus 169 GPa, shear modulus 57.9 GPa, Young's modulus 156 GPa, Poisson's ratio 0.35."]}, "run_times": {"this_calculation": ["The learned potential PET-OMat, finite-difference Hessian to precondition DFT's relaxation, 2 runs (4 atoms): 1 s each on 4 vCPUs (AMD EPYC).", "VASP, AM05 relaxation in a fixed cell for the elastic constants, 2 runs (4 atoms, 20×20×20 k-mesh, 1 step): 4.3 to 4.5 min each on 16 vCPUs (Intel Xeon).", "Together these used 2.4 vCPU-hours."]}}